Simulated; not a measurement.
{"formula": "Sr5H(PO4)3", "space_group": "P6_3/m", "property": "refractive index and optical absorption", "method": {"name": "r²SCAN by independent particles, moved to HSE06's gap, without excitons, local fields, phonons or spin–orbit coupling", "program": "dft", "known_error": "In our tests on 54 crystals with direct gaps over 1.2 eV, it missed the refractive index measured below the gap by 3% on average, while Abbe numbers were about a quarter too high, and absorption near the edge was often only half the measured."}, "notes": ["The remaining notes are on the crystal's structure and ground state.", "The gap in r²SCAN is typically 20 to 30% too narrow, by our tests."], "structure": {"cell": {"a": 9.733, "c": 7.292}, "sites": [["Sr", "4f", "1/3", "2/3", 0.0001], ["Sr", "6h", 0.255, 0.0142, 0.25], ["H", "2a", 0, 0, 0.25], ["P", "6h", 0.0324, 0.6321, 0.25], ["O", "6h", 0.1197, 0.5361, 0.25], ["O", "6h", 0.4802, 0.3312, 0.25], ["O", "12i", 0.0849, 0.7396, 0.0787]], "relaxed_in": "r²SCAN", "starting_structure": "a guess, made by putting other elements into another crystal's structure, and relaxing or resizing it with learned potentials"}, "values": {"refractive_index_at_long_wavelengths": 1.66, "electronic_permittivity": 2.77, "refractive_index_at_589_nm": 1.68, "birefringence_at_long_wavelengths": 0.003, "birefringence_at_589_nm": 0.002, "abbe_number": 61, "onset_of_direct_absorption_at_1_per_μm_eV": 5.8, "onset_above_band_gap_eV": 0.06, "onset_of_direct_absorption_at_10_per_μm_eV": 5.8, "direct_absorption_at_589_nm_per_μm": 0, "efficiency_of_an_ideal_solar_cell_0.5_μm_thick_by_direct_absorption_percent": 0.0}, "ground_state": {"method": "r²SCAN", "program": "dft", "energy_above_hull_meV_per_atom": 0, "magnetic_order": "none"}, "notes_on_the_results": {"notes": ["Every transition is moved up by 0.82 eV, which makes the least direct gap 5.80 eV, as in HSE06. The band gap in HSE06 is 5.73 eV, and without phonons nothing is absorbed between the two.", "The transition across r²SCAN's least direct gap, at K, is allowed: its Kane energy 2|p|²/m is 1.34 eV, as a mean over polarisations (0.00 across c and 4.0 along c).", "Some polarisation reaches 1 per μm at 5.80 eV, and at 6.86 eV all of them do, a spread of 1.06 eV. By axis, it is first reached at 6.86 eV across c and 5.80 eV along c.", "Up to 13 eV, the mean ε₂, smoothed by 0.1 eV, has peaks of 1.0 at 7.4 eV, 3.5 at 10.5 eV and 3.5 at 11.1 eV.", "The onsets share the error of HSE06's gap. In our tests on crystals other than halides to which it gave 4 to 6 eV, HSE06 missed 14 measured band gaps by 0.4 eV on average, nearly always too narrow, and 28 edges of absorption by as much, either way."]}, "run_times": {"this_property": ["HSE06 single point with band energies (42 atoms, 12 k-points, bands at 4 k-points): 50 s on 16 vCPUs (Intel Xeon).", "r²SCAN single point with independent-particle optics (42 atoms, 36 k-points, 315 bands, k·p interpolation between the k-points): 3.3 min on 4 vCPUs (Intel Xeon).", "r²SCAN single point with independent-particle optics (42 atoms, 36 k-points, 1 k-point for the optics, 130 empty bands): 23 s on 16 vCPUs (Intel Xeon).", "Together these used 33 vCPU-minutes."]}}